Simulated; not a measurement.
{"formula": "Ba4Mn3ThO12", "space_group": "R-3m", "property": "relaxed structure and formation energy", "method": {"name": "r²SCAN+U (U = 1.7 eV on Mn)", "program": "our DFT code", "known_error": "On oxides and halides with a U in our tests, it missed measured formation enthalpies by 0.03 eV per atom and volumes by 1% on average. Its competing phases and elements may have used any of our builds. Put on one zero, their energies agreed within 0.13 meV per atom in nine of ten, but about one magnetic run in fifty ended in another state."}, "notes": ["A learned potential took the relaxation's first steps, and DFT finished it. No distortion of lower symmetry was looked for, except any that an order of spins or orbitals brings, so the crystal may be unstable against one.", "The values with spin–orbit coupling rest on a further run, with no atom moved and the spins started along c. All the others leave it out. In our tests on ThN and ThTe, the coupling raised the formation energy by 0.01 eV per atom in our DFT code, but by 0.06 and 0.03 in VASP.", "The hull is built from a list of measured and predicted phases of these elements, in the same method. Most of those were relaxed by a learned potential and then loosely by DFT, which in a few left the potential's cell as it was.", "The energies of the metals with a U, and of O₂, F₂ and Cl₂, each have a shift that is fitted to measured formation enthalpies.", "A label such as Ba1 counts that element's sites, in the structure's order.", "The formation energy is relative to bcc Ba, Mn's fitted energy, fcc Th and O₂'s fitted energy.", "Our list of phases has no other structure of this formula, so none was compared.", "Thorium has no stable isotope, so this crystal is radioactive.", "Its gap is called direct or indirect in the zone of the magnetic cell, which is twice as large as the crystal's primitive cell and folds its bands.", "In our tests on oxides, the gap in r²SCAN with a U missed measured ones by 0.5 eV on average, and was about as often too wide as too narrow.", "r²SCAN+U can choose the wrong magnetic order, or give one to a crystal that really has none."], "structure": {"cell": {"a": 5.834, "c": 29.235}, "sites": [["Ba", "6c", 0, 0, 0.2228], ["Ba", "6c", 0, 0, 0.3681], ["Mn", "3a", 0, 0, 0], ["Mn", "6c", 0, 0, 0.0857], ["Th", "3b", 0, 0, 0.5], ["O", "18h", 0.1462, 0.8538, 0.9589], ["O", "18h", 0.155, 0.845, 0.1199]], "relaxed_in": "r²SCAN+U (U = 1.7 eV on Mn)", "before_relaxation": {"source": "a guess, made by putting other elements into another crystal's structure, and relaxing or resizing it with learned potentials", "space_group": "R-3m", "cell": {"a": 5.838, "c": 29.102}, "sites": [["Ba", "6c", 0, 0, 0.223], ["Ba", "6c", 0, 0, 0.3678], ["Mn", "3a", 0, 0, 0], ["Mn", "6c", 0, 0, 0.0861], ["Th", "3b", 0, 0, 0.5], ["O", "18h", 0.1461, 0.8539, 0.9588], ["O", "18h", 0.1548, 0.8452, 0.12]]}}, "values": {"formation_energy_eV_per_atom": -2.851, "energy_above_hull_meV_per_atom": 10, "band_gap_eV": 2.94, "gap_is_direct": true, "least_direct_gap_eV": 2.94, "density_g_per_cm3": 6.58, "volume_Å3_per_atom": 14.36, "magnetic_order": "antiferromagnetic", "kind_of_order_is_decided_in_this_method": true, "net_moment_μB_per_formula_unit": 0.0, "formation_energy_with_spin_orbit_eV_per_atom": -2.853, "band_gap_with_spin_orbit_eV": 2.92, "dimensions_of_bonding": 3, "is_polar": false, "nearest_neighbours_Å": {"Mn–O": 1.86, "Th–O": 2.26, "Ba–O": 2.77}, "neighbours": {"Ba1": "12 O (3 at 2.77, 6 at 2.93 and 3 at 3.39 Å) [BaO₁₂ cuboctahedron]", "Ba2": "12 O (3 at 2.91, 6 at 2.93 and 3 at 3.07 Å) [BaO₁₂ anticuboctahedron]", "Mn1 and Mn2": "6 O at 1.86 to 1.97 Å [MnO₆ octahedron, angles 81 to 96°]", "Th": "6 O at 2.26 Å [ThO₆ octahedron]", "O1": "2 Mn at 1.90 and 1.97 Å (81° apart) and 4 Ba (1 at 2.77, 1 at 2.91 and 2 at 2.93 Å)", "O2": "1 Mn at 1.86 Å, 1 Th at 2.26 Å and 4 Ba (2 at 2.93, 1 at 3.07 and 1 at 3.39 Å)"}, "shortest_distances_of_other_pairs_Å": {"Mn–Mn": 2.51, "Ba–Mn": 3.45, "Ba–Th": 3.75, "Ba–Ba": 3.93}, "lowest_mixture_of_other_formulas": [{"formula": "Ba4Mn3O10", "space_group": "Cmce", "share_of_atoms": 0.85, "formation_energy_eV_per_atom": -2.608, "structure_is_from": "the Materials Project"}, {"formula": "ThO2", "space_group": "Fm-3m", "share_of_atoms": 0.15, "formation_energy_eV_per_atom": -4.293, "structure_is_from": "the Materials Project"}], "energy_above_that_mixture_meV_per_atom": 10}, "notes_on_the_results": {"notes": ["Through its 12 O, Ba1 shares faces with 7 Ba, 4 Mn and 3 Th, and corners with 9 Ba and 3 Mn. Through its 12 O, Ba2 shares faces with 7 Ba, 6 Mn and 1 Th, and corners with 9 Ba and 3 Mn. Through its 6 O, Mn1 shares faces with 6 Ba and 2 Mn, and corners with 6 Ba. Through its 6 O, Mn2 shares faces with 7 Ba and 1 Mn, and corners with 3 Ba and 3 Th. Through its 6 O, Th shares faces with 8 Ba, and corners with 6 Mn.", "The relaxed crystal is itself among the listed phases, one built by analogy with a form of Ba₄CeMn₃O₁₂.", "Occupations of the d shells' natural orbitals, out of 1 for each spin, with U = 1.7 eV on Mn: Mn1, majority 0.99 × 3, 0.49 × 2 and minority 0.34 × 2, 0.14 × 3; Mn2, majority 0.99 × 3, 0.49 × 2 and minority 0.33 × 2, 0.14, 0.13 × 2."]}, "run_times": {"relaxation_and_ground_state": ["The learned potential PET-OMat, first guess at the structure, which DFT may not use (20 atoms): 12 s on 4 vCPUs (AMD EPYC).", "Our DFT code, r²SCAN+U single point, 9 runs: from 8 s (20 atoms, 25 k-points, spin-polarised, light settings) to 31 s (40 atoms, 16 k-points, spin-polarised, light settings) on 4 vCPUs, summing to 2.5 min.", "Our DFT code, r²SCAN+U single point, 7 runs (spin-polarised): from 12 s (40 atoms, 16 k-points, light settings) to 44 s (40 atoms, 18 k-points, light settings) on 16 vCPUs (Intel Xeon), summing to 2.8 min.", "Our DFT code, r²SCAN+U relaxation, 3 runs (spin-polarised, 7 steps): from 13 s (20 atoms, 32 k-points) to 61 s (40 atoms, 16 k-points) on 16 vCPUs (Intel Xeon), summing to 95 s.", "Our DFT code, r²SCAN+U single point with band energies, 3 runs (40 atoms, spin-polarised): from 29 s (12 k-points, bands at 11 k-points) to 97 s (80 k-points, bands at 53 k-points) on 16 vCPUs, summing to 2.6 min.", "Our DFT code, r²SCAN+U+SOC single point with band energies (40 atoms, 12 k-points, bands at 11 k-points): 63 s on 16 vCPUs (Intel Xeon).", "Together these used 2.3 vCPU-hours."]}}